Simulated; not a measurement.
{"formula": "RuIn3", "space_group": "P4_2/mnm", "property": "the elastic constants, and the bulk, shear and Young's moduli, in HSE06", "method": {"name": "small strains in HSE06, starting from the crystal as relaxed in HSE06", "program": "dft", "run_in": "HSE06", "as_run": ["The DFT code strained the relaxed crystal in HSE06. Its stresses are corrected for a coarse k-mesh by runs of r²SCAN."], "in_general": "The crystal is relaxed in HSE06, with D3 dispersion if its ground state is in HSE06+D3 or has layers, chains or molecules, and strained slightly along each independent direction, in its magnetic order. Each cell's atoms are relaxed on a coarse k-mesh, and r²SCAN's change of stress on a fine one corrects for that, except in magnetic, correlated or nearly gapless insulators. The moduli are Hill's means at 0 K. The DFT code relaxes the crystal and each strained cell's atoms, and gives the stresses. Our own scripts combine them and fit the constants."}, "notes": ["The DFT code strained the relaxed crystal in HSE06. Its stresses are corrected for a coarse k-mesh by runs of r²SCAN."], "structure": {"cell": {"a": 7.008, "c": 7.269}, "sites": [["Ru", "4f", 0.1555, 0.1555, 0], ["In", "4c", 0, 0.5, 0], ["In", "8j", 0.3449, 0.3449, 0.2631]], "relaxed_in": "HSE06", "starting_structure": "a calculated one from the Materials Project"}, "values": {"bulk_modulus_in_HSE06_in_GPa": 97, "shear_modulus_in_HSE06_in_GPa": 58, "Young's_modulus_in_HSE06_in_GPa": 144}, "notes_on_the_results": {"notes": ["Elastic constants in GPa (atoms relaxed under strains of about 1%, x along a and y in the plane of a and b): C₁₁ = 173, C₁₂ = 62.3, C₁₃ = 70.5, C₃₃ = 125, C₄₄ = 71.8, C₆₆ = 67.1.", "A polycrystal, by Hill's mean: bulk modulus 96.7 GPa, shear modulus 57.5 GPa, Young's modulus 144 GPa, Poisson's ratio 0.25.", "Held at HSE06's lattice and not its own, and with its atoms relaxed, r²SCAN gives a bulk modulus of 98.1 GPa and a shear modulus of 54.7 GPa."]}, "run_times": {"this_calculation": ["r²SCAN relaxation in a fixed cell for the elastic constants, 5 runs (16 atoms, 150 k-points): from 17 s (3 steps) to 67 s (4 steps) on 16 vCPUs, summing to 3.6 min.", "HSE06 relaxation in a fixed cell for the elastic constants, 4 runs (16 atoms, 8 k-points, 3 steps): 27 to 48 s each on 16 vCPUs (AMD EPYC), summing to 2.2 min.", "r²SCAN single point for the elastic constants, 6 runs (16 atoms): from 5 s (8 k-points) to 17 s (150 k-points) on 4 vCPUs (AMD EPYC), summing to 54 s.", "r²SCAN single point for the elastic constants, 2 runs (16 atoms, 150 k-points): 15 s each on 16 vCPUs (Intel Xeon).", "Together these used 1.7 vCPU-hours."]}}